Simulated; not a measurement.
{"formula": "Ra2ScIrO6", "space_group": "Fm-3m", "property": "electric field gradients and quadrupole couplings", "method": {"name": "r²SCAN", "program": "dft", "known_error": "In our tests on 74 crystals, none a known magnet or with a U, 83 quadrupole couplings lay typically 10% from the measured ones, but small ones can be far off, and in four salts with nearly degenerate d orbitals Fe's Mössbauer splittings were mostly 1.6 to 3 times too large."}, "notes": ["The gradients are for atoms at rest. Vzz is the tensor's principal value of largest size. A coupling is the size of eQVzz/h, for the isotope's tabulated quadrupole moment Q (Stone, IAEA, INDC(NDS)-0833, 2021).", "Spin–orbit coupling is left out, which can move the gradients at and beside Ir. In our tests it moved some heavy elements' by next to nothing, and Bi's in Bi₂Se₃ by over half.", "The gradients are those of the magnetic state, whose order, uneven filling of the orbitals or slight distortion can give a site a gradient or an asymmetry that the structure's symmetry forbids. Where it makes a site's atoms differ, the largest is given. An NQR line leaves out the hyperfine field of that order, which would split it.", "The remaining notes are on the crystal's structure and ground state.", "Nearly all the compounds of Ra from which the hull is built are copies of like elements' compounds, so a missing competing phase is likelier than usual.", "Without a U, r²SCAN can turn an insulating oxide or halide with moments into a metal.", "The magnetic orders were compared without spin–orbit coupling, which is strong on Ir, and can change which is lowest.", "r²SCAN can give a metal moments that are too large, or that the real one lacks, and can choose the wrong order."], "caution": "The crystal's structure or ground state is in some doubt; see the notes after the results.", "values": {"sites": {"Ra": {"Vzz_1e21_V_per_m2": 0.0}, "Sc": {"Vzz_1e21_V_per_m2": 0.0}, "Ir": {"Vzz_1e21_V_per_m2": 0.0}, "O": {"Vzz_1e21_V_per_m2": 8.73, "asymmetry": 0.0, "Vzz_axis": "along ⟨100⟩ (along its bonds to Ir and Sc)", "isotope": "17O", "quadrupole_coupling_size_MHz": 5.4, "highest_NQR_line_MHz": 1.62}}}, "structure": {"cell": {"a": 8.246}, "sites": [["Ra", "8c", 0.25, 0.25, 0.25], ["Sc", "4a", 0, 0, 0], ["Ir", "4b", 0.5, 0.5, 0.5], ["O", "24e", 0.2584, 0, 0]], "relaxed_in": "r²SCAN", "starting_structure": "a guess, made by putting other elements into another crystal's structure, with its cell estimated from like compounds, by learned potentials and a fit to DFT's volumes"}, "ground_state": {"method": "r²SCAN", "program": "dft", "energy_above_hull_meV_per_atom": 0, "magnetic_order": "ferromagnetic"}, "notes_on_the_results": {"notes": ["Among the atoms of O, Vzz lies along 3 different directions.", "By Löwdin's projections, O's p orbital along the axis of Vzz holds 1.52 electrons, and the two across it 1.71 each on average. These counts move charge from anions to cations, so they compare only between sites with like neighbours, and to about 0.03 electron. In our tests an imbalance of under 0.2 electron followed the gradient poorly.", "The remaining notes are on the crystal's structure and ground state.", "The Ir ions lie on a symmetry axis and, by a rough count from the net moment, may have their d level partly filled. Uniform strains that split it led to no clearly lower state, but no run started from a Jahn–Teller distortion that alternates from ion to ion. So r²SCAN could have missed a gap that needs such a distortion, or an order of the orbitals or charges.", "By the formula's charges, its Ir has four 5d electrons, and in an octahedron spin–orbit coupling usually leaves such an ion with no moment (J = 0). So the real crystal may well have no moments on Ir, and no order of them. In our tests K₂OsBr₆ and Ba₂YIrO₆ kept their moments even with the coupling, though both are really non-magnetic (Warzanowski et al., doi:10.1103/PhysRevB.108.125120, 2023; and Hammerath et al., arXiv:1707.06027, 2017)."]}, "run_times": {"this_property": ["r²SCAN single point with electric field gradients, 2 runs (10 atoms, spin-polarised): 16 s (14×14×14 k-mesh) and 16 s (11×11×11 k-mesh) on 16 vCPUs (Intel Xeon).", "r²SCAN single point (10 atoms, 1,024 k-points, spin-polarised): 38 s on 4 vCPUs (Intel Xeon).", "Together these used 11 vCPU-minutes."]}}